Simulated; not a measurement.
{"formula": "Rb2Li2ThS4", "space_group": "C2/m", "property": "band gap", "method": {"name": "HSE06, without phonons or spin–orbit coupling, but for the values that name the coupling", "program": "dft", "known_error": "In our tests on 150 semiconductors to which it gave 1 to 4 eV, HSE06 missed the measured gap by 0.3 eV on average, and was up to about 1 eV too narrow in ionic ones."}, "notes": ["The change that spin–orbit coupling makes to the gap is from HSE06 made self-consistent with it.", "Coordinates of k are in the reciprocal axes of the conventional cell."], "structure": {"cell": {"a": 15.078, "b": 4.173, "c": 7.663, "beta": 109.94}, "sites": [["Rb", "4i", 0.1393, 0, 0.5639], ["Li", "4i", 0.3166, 0, 0.0122], ["Th", "2a", 0, 0, 0], ["S", "4i", 0.1953, 0, 0.1599], ["S", "4i", 0.4808, 0, 0.23]], "relaxed_in": "r²SCAN+rVV10", "starting_structure": "a calculated one from the Alexandria database"}, "values": {"band_gap_eV": 3.43, "gap_type": "indirect", "valence_top_at": "zone-boundary point k = (1, 0, −0.5)", "conduction_bottom_at": "zone-boundary point k = (1, 0, 0)", "least_direct_gap_eV": 3.48, "least_direct_gap_at": "zone-boundary point k = (1, 0, 0)", "band_gap_with_spin_orbit_eV": 3.43, "least_direct_gap_with_spin_orbit_eV": 3.48}, "ground_state": {"method": "r²SCAN+rVV10", "program": "dft", "energy_above_hull_meV_per_atom": 0, "band_gap_eV": 2.96, "band_gap_with_spin_orbit_eV": 2.96, "magnetic_order": "none"}, "run_times": {"this_property": ["HSE06 single point with band energies, 2 runs (9 atoms): 7 s (16 k-points, bands at 1 k-point) and 18 s (48 k-points, bands at 4 k-points) on 16 vCPUs (Intel Xeon).", "HSE06+SOC single point with band energies (9 atoms, 16 k-points, bands at 1 k-point): 59 s on 16 vCPUs (Intel Xeon).", "Together these used 22 vCPU-minutes."]}}